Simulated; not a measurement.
{"formula": "Hf5Sn3", "space_group": "P6_3/mcm", "property": "relaxed structure and ground state", "method": {"name": "BLYP", "program": "dft", "in_general": "The crystal is relaxed with density functional theory in a plane-wave PAW code, using BLYP, a GGA functional, with spin. DFT starts from a learned potential's guess (PET-MAD or PET-OMat) where that lies near the starting structure, and from the starting structure too where the guess goes far. A few collinear magnetic orders are tried wherever a moment survives, and the relaxation keeps the starting symmetry unless such an order lowers it. All this is at 0 K, for perfectly ordered crystals, without zero-point energy, spin–orbit coupling, a Hubbard U or long-range dispersion forces."}, "structure": {"cell": {"a": 8.558, "c": 5.808}, "sites": [["Hf", "4d", "1/3", "2/3", 0], ["Hf", "6g", 0.2444, 0, 0.25], ["Sn", "6g", 0.6094, 0, 0.25]], "relaxed_in": "BLYP", "starting_structure": "a measured one from the Crystallography Open Database", "before_relaxation": {"space_group": "P6_3/mcm", "cell": {"a": 8.376, "c": 5.737}, "sites": [["Hf", "4d", "1/3", "2/3", 0], ["Hf", "6g", 0.24, 0, 0.25], ["Sn", "6g", 0.615, 0, 0.25]]}}, "values": {"volume_Å3_per_atom": 23.03, "density_g_per_cm3": 11.26, "formation_energy_eV_per_atom": -0.182, "band_gap_eV": 0.0, "magnetic_order": "none"}, "measured": ["Measured at an unlisted temperature: a = 8.376 Å and c = 5.737 Å (Monatshefte für Chemie 91, 1174, 1960; COD 1523285). The relaxed volume is 5.7% larger. In the measured cell, the relaxed fractional coordinates put every atom within 0.05 Å of its measured place."], "notes_on_the_results": {"notes": ["Relaxed Hf₅Sn₃: space group P6_3/mcm, 16 atoms in the primitive cell, 23.03 Å³ per atom, 11.26 g/cm³", "Neighbours: Hf1 has 8 Hf (2 at 2.90 and 6 at 3.60 Å) and 6 Sn at 3.01 Å. Hf2 has 5 Sn (2 at 2.93, 1 at 3.12 and 2 at 3.16 Å) and 10 Hf (4 at 3.58, 4 at 3.60 and 2 at 3.62 Å). Sn has 9 Hf at 2.93 to 3.16 Å and 2 Sn at 3.45 Å.", "Formation energy: −0.182 eV per atom, from hcp Hf (space group P6_3/mmc) and grey Sn (space group Fd-3m).", "Magnetism: no moments. No lower state came from starting with parallel or opposed spins.", "Band gap (BLYP): none, so it is a metal. The density of states at the Fermi level, averaged over about 0.1 eV, is 0.60 per eV per atom."]}, "run_times": {"this_calculation": ["BLYP single point, 10 runs (16 atoms): from 7 s (96 k-points, light settings) to 40 s (96 k-points, spin-polarised, light settings) on 4 vCPUs (AMD EPYC), summing to 3.2 min.", "BLYP single point, 2 runs (16 atoms, 96 k-points, spin-polarised, light settings): 28 to 31 s each on 16 vCPUs.", "BLYP relaxation (16 atoms, 175 k-points, 6 steps): 12 s on 16 vCPUs (AMD EPYC).", "BLYP single point with band energies (16 atoms, 175 k-points, bands at 78 k-points): 17 s on 16 vCPUs (AMD EPYC).", "Together these used 36 vCPU-minutes."]}}